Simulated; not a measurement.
{"formula": "Mn2Co4GaGe", "space_group": "R-3m", "property": "relaxed structure and formation energy", "method": {"name": "r²SCAN", "program": "dft", "known_error": "On magnetic metals in our tests, it missed measured formation enthalpies by 0.08 eV per atom and volumes by 2% on average. Its competing phases and elements may have used any of our builds. Put on one zero, their energies agreed within 0.13 meV per atom in nine of ten, but about one magnetic run in fifty ended in another state."}, "notes": ["A learned potential took the relaxation's first steps, and DFT finished it. No distortion of lower symmetry was looked for, except any that an order of spins or orbitals brings, so the crystal may be unstable against one.", "The hull is built from a list of measured and predicted phases of these elements, in the same method. Most of those were relaxed by a learned potential and then loosely by DFT, which in a few left the potential's cell as it was.", "In our tests the cohesive energies of 22 transition metals missed by 0.4 eV per atom on average, and a compound carries its elements' errors in proportion.", "The states at the Fermi level are averaged over about 0.1 eV.", "A label such as Co1 counts that element's sites, in the structure's order.", "Our list of phases has no other structure of this formula, so none was compared.", "The relaxed crystal is itself among the listed phases, one from the Materials Project.", "r²SCAN puts the magnetic metals Cr, Fe and Co too low in energy beside many of their compounds, so one that has been made can seem unstable, most of all where that element is among its competing phases. In our tests, the formation energies of CoSb, Co₂P, Zr₂Co, HfCo₂, FeGe, FeSi and Cr₃Si lay about 0.1 to 0.2 eV per atom above measured ones, but those of Pt's alloys with Cr or Fe (CrPt₃, FePt, FePt₃ and Fe₃Pt) lay about as far below.", "r²SCAN can give a metal moments that are too large, or that the real one lacks, and can choose the wrong order."], "values": {"formation_energy_eV_per_atom": -0.256, "energy_above_hull_meV_per_atom": 0, "cohesive_energy_eV_per_atom": 4.27, "band_gap_eV": 0.0, "states_at_fermi_level_per_eV_per_atom": 0.44, "unenhanced_sommerfeld_coefficient_mJ_per_K2_per_mol_of_atoms": 1.04, "density_g_per_cm3": 8.85, "volume_Å3_per_atom": 11.45, "magnetic_order": "ferromagnetic", "kind_of_order_is_decided_in_this_method": true, "net_moment_μB_per_formula_unit": 9.29, "dimensions_of_bonding": 3, "is_polar": false, "nearest_neighbours_Å": {"Co–Ge": 2.44, "Mn–Co": 2.44, "Co–Ga": 2.47}, "neighbours": {"Mn": "8 Co (3 at 2.44, 2 at 2.46 and 3 at 2.48 Å), 3 Ga at 2.82 Å and 3 Ge at 2.85 Å", "Co1": "3 Ge at 2.45 Å, 4 Mn (1 at 2.46 and 3 at 2.48 Å), 1 Ga at 2.48 Å and 6 Co (3 at 2.81 and 3 at 2.84 Å)", "Co2": "1 Ge at 2.44 Å, 4 Mn (3 at 2.44 and 1 at 2.46 Å), 3 Ga at 2.47 Å and 6 Co (3 at 2.84 and 3 at 2.87 Å)", "Ga": "8 Co (6 at 2.47 and 2 at 2.48 Å) and 6 Mn at 2.82 Å", "Ge": "8 Co (2 at 2.44 and 6 at 2.45 Å) and 6 Mn at 2.85 Å"}, "shortest_distances_of_other_pairs_Å": {"Mn–Mn": 3.97}, "lowest_mixture_of_other_formulas": [{"formula": "Mn4Co8Ga3Ge", "space_group": "R-3m", "share_of_atoms": 0.667, "formation_energy_eV_per_atom": -0.239, "structure_is_from": "the Materials Project"}, {"formula": "Co2MnGe", "space_group": "Fm-3m", "share_of_atoms": 0.333, "formation_energy_eV_per_atom": -0.272, "structure_is_from": "the Materials Project"}], "energy_above_that_mixture_meV_per_atom": -6}, "structure": {"cell": {"a": 4.016, "c": 19.672}, "sites": [["Mn", "6c", 0, 0, 0.2513], ["Co", "6c", 0, 0, 0.1261], ["Co", "6c", 0, 0, 0.3762], ["Ga", "3a", 0, 0, 0], ["Ge", "3b", 0, 0, 0.5]], "relaxed_in": "r²SCAN", "before_relaxation": {"source": "a calculated one from the Materials Project", "space_group": "R-3m", "cell": {"a": 4.051, "c": 19.847}, "sites": [["Mn", "6c", 0, 0, 0.251], ["Co", "6c", 0, 0, 0.1258], ["Co", "6c", 0, 0, 0.3759], ["Ga", "3a", 0, 0, 0], ["Ge", "3b", 0, 0, 0.5]]}}, "notes_on_the_results": {"notes": ["The formation energy is relative to antiferromagnetic δ-Mn (lower in r²SCAN than its usual form), ferromagnetic fcc Co (lower in r²SCAN than its usual form), α-Ga and diamond Ge."]}, "run_times": {"relaxation_and_ground_state": ["The learned potential PET-OMat, first guess at the structure, which DFT may not use (8 atoms): 8 s on 4 vCPUs (Intel Xeon).", "r²SCAN single point, 15 runs (spin-polarised): from 6 s (8 atoms, 108 k-points) to 62 s (16 atoms, 256 k-points, light settings) on 4 vCPUs, summing to 5.8 min.", "r²SCAN single point, 5 runs (16 atoms, spin-polarised, light settings): from 10 s to 25 s (both of those: 250 k-points) on 16 vCPUs, summing to 78 s.", "r²SCAN single point (16 atoms, 432 k-points, spin-polarised): 3 s on one H100 GPU.", "r²SCAN relaxation, 5 runs (spin-polarised): from 20 s (8 atoms, 500 k-points, 5 steps) to 3.3 min (16 atoms, 224 k-points, 8 steps) on 4 vCPUs, summing to 5.6 min.", "r²SCAN relaxation (16 atoms, 224 k-points, spin-polarised, 6 steps): 21 s on 16 vCPUs (AMD EPYC).", "r²SCAN relaxation (16 atoms, 256 k-points, spin-polarised, 5 steps): 4 s on one H100 GPU.", "r²SCAN single point, 6 runs (8 atoms, 500 k-points, spin-polarised, light settings): 2.7 to 7.2 min each on 4 vCPUs, summing to 24 min.", "r²SCAN single point, 7 runs (16 atoms, 256 k-points, spin-polarised, light settings): 95 s to 4.5 min each on 16 vCPUs, summing to 19 min.", "r²SCAN single point, 4 runs (16 atoms, spin-polarised, light settings): from 2.2 min (256 k-points) to 4.3 min (250 k-points) on 32 vCPUs (AMD EPYC), summing to 13 min.", "r²SCAN single point, 2 runs (16 atoms, 256 k-points, spin-polarised, light settings): 73 s to 3.1 min each on one H100 GPU.", "r²SCAN single point, with its SCF unconverged, 5 runs (16 atoms, spin-polarised, light settings): from 2.4 min (256 k-points) to 15 min (250 k-points) on 4 vCPUs, summing to 49 min.", "r²SCAN single point with band energies (8 atoms, 864 k-points, bands at 213 k-points, spin-polarised): 11 s on 16 vCPUs (AMD EPYC).", "Together these used 18 vCPU-hours and 4.4 min of an H100."]}}